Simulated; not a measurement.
{"formula": "Y2Ni3PtP4", "space_group": "P-4m2", "property": "plasma frequency and Fermi velocity", "method": {"name": "r²SCAN", "program": "The DFT code and BoltzTraP2 26.3.1", "known_error": "In our tests on 28 metals, its plasma frequencies missed the measured ones by 13% in the median and were mostly too high, most of all in the magnets Fe and FeSn, at 1.7 and 2.6 times the measured."}, "notes": ["BoltzTraP2 interpolated the bands from 324 irreducible k-points. The sums over the Fermi surface are at 300 K, without spin–orbit coupling. The plasma frequency is Drude's, unscreened. All electrons are taken to have one mean free path λ, which isn't calculated. Correlations that make electrons heavier are left out."], "values": {"plasma_frequency_eV": 3.93, "rms_fermi_velocity_1e5_m_per_s": 5.07, "resistivity_times_mean_free_path_1e-16_ohm_m2": 17.3, "lowest_plasma_frequency_eV": 3.16, "highest_plasma_frequency_eV": 4.26, "resistivity_times_mean_free_path_along_best_axis_1e-16_ohm_m2": 14.1, "resistivity_times_mean_free_path_along_worst_axis_1e-16_ohm_m2": 31.0}, "structure": {"cell": {"a": 4.045, "c": 9.093}, "sites": [["Y", "2g", 0, 0.5, 0.26], ["Ni", "1a", 0, 0, 0], ["Ni", "2g", 0, 0.5, 0.6121], ["Pt", "1b", 0.5, 0.5, 0], ["P", "1c", 0.5, 0.5, 0.5], ["P", "1d", 0, 0, 0.5], ["P", "2g", 0, 0.5, 0.8585]], "relaxed_in": "r²SCAN", "starting_structure": "a calculated one from the Alexandria database"}, "ground_state": {"method": "r²SCAN", "program": "dft", "energy_above_hull_meV_per_atom": 93, "magnetic_order": "none"}, "notes_on_the_results": {"notes": ["The plasma frequency is 4.26 eV in the ab plane and 3.16 along c, with a root mean square of 3.93. On their own k-mesh, these sums have 0.34 states per eV and atom at the Fermi level.", "The resistivity times λ is 14.1 × 10⁻¹⁶ Ω m² in the ab plane and 31.0 along c, with a harmonic mean of 17.3."]}, "run_times": {"this_property": ["r²SCAN single point with band energies (10 atoms, 294 k-points, bands at 60 k-points): 18 s on 4 vCPUs (AMD EPYC).", "r²SCAN single point with band energies, 4 runs (10 atoms, 294 k-points): from 9 s (bands at 135 k-points) to 22 s (bands at 320 k-points) on 16 vCPUs (AMD EPYC), summing to 69 s.", "BoltzTraP2, band interpolation and Boltzmann transport, 3 runs (10 atoms): from 3 s (5 bands, 60 irreducible k-points) to 5 s (6 bands, 324 irreducible k-points) on 4 vCPUs (AMD EPYC), summing to 12 s.", "Together these used 20 vCPU-minutes."]}}